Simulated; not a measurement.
{"title": "Co-reactant's ligand exchange, on hydroxylated β-Ga₂O₃(010), with 5.8 terminal OH and 5.8 bridging OH per nm²: first Sn(iPr)(NMe₂)₃ binds at O–H and loses NMe₂ as HNMe₂; and in this step H₂O replaces the grafted group's NMe₂ with OH, releasing HNMe₂", "sort": "co-reactant's ligand exchange", "process": "Steps of this sort occur in a co-reactant's half-cycle of atomic layer deposition. These molecules and this surface are one of many combinations that were calculated for comparison, and need not be a working process.", "equation": "O–Sn(iPr)(NMe₂)₂* + H₂O → O–Sn(iPr)(NMe₂)(OH)* + HNMe₂", "notation": "A star marks what is bound to the surface. The atoms before a grafted atom count the surface's hydrogens that its ligands have taken, and it may be bonded to more. iPr is isopropyl and NMe₂ is dimethylamido.", "surface": "hydroxylated β-Ga₂O₃(010), with 5.8 terminal OH and 5.8 bridging OH per nm², carrying the product of O–H* + Sn(iPr)(NMe₂)₃ → O–Sn(iPr)(NMe₂)₂* + HNMe₂. As first prepared, its Sn atom was bonded to one O and two OH of the face's own", "molecules": ["Sn(iPr)(NMe₂)₃, tris(dimethylamido)(isopropyl)tin", "H₂O, water", "HNMe₂, dimethylamine"], "series": [{"series": "on several surfaces: first Sn(iPr)(NMe₂)₃ binds at X–H and loses NMe₂ as HNMe₂; and in this step H₂O replaces the grafted group's NMe₂ with OH, releasing HNMe₂", "what_changes": "the surface", "here": "hydroxylated β-Ga₂O₃(010), with 5.8 terminal OH and 5.8 bridging OH per nm²"}, {"series": "on hydroxylated β-Ga₂O₃(010), with 5.8 terminal OH and 5.8 bridging OH per nm²: first a precursor of Sn binds at O–H and loses NMe₂ as HNMe₂; and in this step H₂O replaces the grafted group's NMe₂ with OH, releasing HNMe₂", "what_changes": "the rest of the precursor", "here": "Sn(iPr)(NMe₂)₃"}], "method": {"slab": "The slab was cut from the bulk crystal, with 6 planes, of which the lowest 2 are held. Water was split on it, at places that were sought with the learned potential PET-MAD and ranked in r²SCAN+rVV10. Its back has the same ending, which is held too. The cell has r²SCAN+rVV10's own lattice constants. For this record DFT relaxed all but the 64 held atoms of the slab's 196 (Ga₄₈SnC₇H₅₀N₂O₈₈), in a periodic cell of 11.59 by 12.21 Å at 104° (1.37 nm²) that is 30 Å high.", "dft": "Plane-wave PAW DFT in our DFT code, with a cutoff of 540 eV (around which the plane waves fade out), the Γ point alone, Gaussian smearing of 0.01 eV and a dipole correction. Each gas is one molecule in a box, at the same cutoff. Structures were converged on r²SCAN+rVV10's own forces, to 0.03 eV/Å unless a doubt says otherwise, by our optimiser, in which a learned potential only chooses the next point. Each energy is then a single point with a search for lower electronic states, magnetic ones included. The values in HSE06-D3(BJ), rev-vdW-DF2, RPBE and ωB97M-V are such single points on r²SCAN+rVV10's structures, and not those methods' own minima or saddles. RPBE has no dispersion term, so can put a state that dispersion binds, as it does a large adsorbed molecule, far too high.", "search": "Paths were searched with the potential PET-MAD (PET-MAD-S 1.6, learned from r²SCAN without spin), with D3(BJ) added. From 8 choices of reacting atoms it relaxed 203 poses with the bonds half made, tried to climb from 32 of them to saddles, and drove the bonds from 20 other starts, and found 9 paths, repeats included. The choices were of these sorts: at the grafted Sn, with the molecule's hydrogen going straight to the NMe₂; at the grafted Sn, with the molecule's proton passed on by an OH bonded to two Ga; at the grafted Sn, with the molecule's proton passed on by an OH bonded to one Ga and one Sn. A second learned potential made 174 further searches for saddles and relaxed 200 poses of the adsorbed gas. 7 of the lowest paths were then tried in DFT. The record gives one that runs downhill from the gas if there is one, and otherwise the lowest, preferring those without side reactions. Each saddle has a negative curvature in DFT, and was followed down on both sides. A lower path, or another reaction altogether, may exist. Any barrier between the gas and the path's start wasn't searched for in DFT.", "zero_point_terms": "They are harmonic, from the vibrations of 14 atoms at and around the reacting bonds, with all the others held. Each is for r²SCAN+rVV10's own states, and needn't suit a method whose value is between others. None is given for a value whose free molecule isn't wholly among those atoms.", "warnings": "The optimiser's points go through the program's interface for dynamics, which can warn of a trajectory's energy whenever the search jumps to an unrelated structure. A real change of electronic state at a given structure shows against its single point, and is then listed as a doubt."}, "known_errors": ["This sort of step missed our check against measurements. Against 4 measured apparent activation energies, of silanes with silica's OH and of water with Al–CH₃, with zero-point terms added, r²SCAN+rVV10 was off by 0.27 eV on average (31% of their mean size), and too low in 2. On the same structures the error was 0.26 eV (30%) in HSE06-D3(BJ), 0.28 eV (33%) in rev-vdW-DF2, 0.48 eV (56%) in RPBE. Of 5 differences over 0.3 eV between those cases, r²SCAN+rVV10 had the right sign in 3, and was off by 0.45 eV (55%) on average. One reference was measured in supercritical CO₂, and one is our slope through two measured rates. No barrier of a metal precursor, or on a nitride, was checked. As a rough test of energies, one molecule's ligand exchanges in r²SCAN+rVV10 released this share of a whole cycle's measured heat, which includes the film's condensation: 72% for Al₂O₃.", "In 97 random steps of this kind, searched with one potential, a second search with twice the tries found a path more than 0.1 eV lower, or one with no barrier, in 16, where barriers averaged 0.9 eV. Three slower ones hadn't ended, and neither search can find a mechanism that wasn't among its routes.", "On our structures, mostly of non-metals, VASP's single points repeated 133 of r²SCAN+rVV10's barriers to 0.008 eV on average (1% of their mean size), and 159 reaction energies to 0.012 eV (1%). A finer k-mesh moved such values by under 0.01 eV on average (under 1%), and by 0.17 eV at most.", "Energies are electronic ones, extrapolated to no smearing, with no zero-point, thermal or entropy terms and no spin–orbit coupling. They hold for this slab and coverage, and the slab's size wasn't varied for this case."], "doubts": ["Some of these results are doubtful; see the notes after them."], "reacting_bonds": {"site_and_mechanism": "at the grafted Sn, with the molecule's proton passed on by an OH bonded to one Ga and one Sn", "bonds_to_form": ["Sn168–O197", "H198–O152", "H166–N189"], "bonds_to_break": ["O197–H198", "O152–H166"], "bonds_free_to_break_or_stay": ["Sn168–N189"]}, "outcome": "One saddle was found on the path. The path's largest rise is from the adsorbed complex to the products apart.", "values": [{"quantity": "barrier", "definition": "The energy of the saddle less that of the adsorbed complex. The path itself starts 0.73 eV above the latter, and no barrier between those two was calculated.", "eV": {"r²SCAN+rVV10": 0.8, "HSE06-D3(BJ)": 0.75, "rev-vdW-DF2": 0.54, "RPBE": 0.07, "ωB97M-V": 0.98}, "agreement": "The slab's 4 methods with dispersion span 0.44 eV, or 55% of r²SCAN+rVV10's value.", "zero_point_term_to_add_eV": {"r²SCAN+rVV10": -0.12}}, {"quantity": "saddle's energy from the gas", "definition": "The energy of the saddle less that of the reactants apart. It's negative where the saddle lies below the gas's level.", "eV": {"r²SCAN+rVV10": -0.3, "HSE06-D3(BJ)": -0.19, "rev-vdW-DF2": -0.37, "RPBE": -0.12, "ωB97M-V": -0.03}, "agreement": "The slab's 4 methods with dispersion agree on the sign, and span 0.34 eV, or 113% of r²SCAN+rVV10's value. RPBE, without dispersion, has the same sign as r²SCAN+rVV10.", "zero_point_term_to_add_eV": {"r²SCAN+rVV10": 0.02}}, {"quantity": "reverse barrier", "definition": "The energy of the saddle less that of the path's end.", "eV": {"r²SCAN+rVV10": 0.33, "HSE06-D3(BJ)": 0.32, "rev-vdW-DF2": 0.29, "RPBE": 0.3, "ωB97M-V": 0.38}, "agreement": "The slab's 4 methods with dispersion span 0.09 eV, or 27% of r²SCAN+rVV10's value.", "zero_point_term_to_add_eV": {"r²SCAN+rVV10": -0.16}}, {"quantity": "largest rise, with further reactions", "definition": "Each method's own largest rise from one state to a later one, between the reactants and the products, among the states that it calculated. In r²SCAN+rVV10 it's from the adsorbed complex to the products apart. It isn't that of the equation as written, since other bonds have changed too (in the surface after the step, Ga127–N180 parted).", "eV": {"r²SCAN+rVV10": 1.44, "HSE06-D3(BJ)": 1.23, "rev-vdW-DF2": 1.0, "RPBE": 0.07, "ωB97M-V": 1.46}, "agreement": "The slab's 4 methods with dispersion span 0.46 eV, or 32% of r²SCAN+rVV10's value."}, {"quantity": "adsorption energy", "definition": "The energy of the adsorbed complex less that of the reactants apart. It's negative where the gas binds, before it reacts. Only places near the reacting sites were searched.", "eV": {"r²SCAN+rVV10": -1.1, "HSE06-D3(BJ)": -0.94, "rev-vdW-DF2": -0.91, "RPBE": -0.19, "ωB97M-V": -1.01}, "agreement": "The slab's 4 methods with dispersion agree on the sign, and span 0.19 eV, or 17% of r²SCAN+rVV10's value. RPBE, without dispersion, has the same sign as r²SCAN+rVV10.", "zero_point_term_to_add_eV": {"r²SCAN+rVV10": 0.14}}, {"quantity": "reaction energy, with further reactions", "definition": "The energy of the products apart less that of the reactants apart. It's negative where the step releases energy. The surface after was relaxed from this path's end, and may not be in its lowest form. It isn't that of the equation as written, since other bonds have changed too (in the surface after the step, Ga127–N180 parted).", "eV": {"r²SCAN+rVV10": 0.34, "HSE06-D3(BJ)": 0.29, "rev-vdW-DF2": 0.09, "RPBE": -0.94, "ωB97M-V": 0.45}, "agreement": "The slab's 4 methods with dispersion agree on the sign, and span 0.36 eV, or 106% of r²SCAN+rVV10's value. RPBE, without dispersion, has the opposite sign to r²SCAN+rVV10."}, {"quantity": "reaction energy to the lowest product found", "definition": "The same equation's energy, to the lowest product of a separate search over sites and conformers, which a learned potential proposed and DFT relaxed. No path to that product was calculated. This case's series take this value. Its route or site, before it relaxed: at the grafted Sn, with the molecule's hydrogen going straight to the NMe₂. In it Sn168 is bonded to O135, O154, O152, C170, N180 and O197; O197 is bonded to H199, Ga126 and Sn168.", "eV": {"r²SCAN+rVV10": -1.22, "HSE06-D3(BJ)": -1.1, "rev-vdW-DF2": -1.11, "RPBE": -1.44, "ωB97M-V": -1.09}, "agreement": "The slab's 4 methods with dispersion agree on the sign, and span 0.13 eV, or 11% of r²SCAN+rVV10's value. RPBE, without dispersion, has the same sign as r²SCAN+rVV10."}, {"quantity": "reaction energy before anything leaves", "definition": "The energy of the path's end less that of the reactants apart.", "eV": {"r²SCAN+rVV10": -0.63, "HSE06-D3(BJ)": -0.51, "rev-vdW-DF2": -0.66, "RPBE": -0.42, "ωB97M-V": -0.41}, "agreement": "The slab's 4 methods with dispersion agree on the sign, and span 0.25 eV, or 40% of r²SCAN+rVV10's value. RPBE, without dispersion, has the same sign as r²SCAN+rVV10.", "zero_point_term_to_add_eV": {"r²SCAN+rVV10": 0.18}}, {"quantity": "desorption energy of what leaves, with further reactions", "definition": "The energy of the products apart less that of the path's end. It includes the surface's relaxation afterwards, and no barrier to it was searched for. It isn't that of the equation as written, since other bonds have changed too (in the surface after the step, Ga127–N180 parted).", "eV": {"r²SCAN+rVV10": 0.97, "HSE06-D3(BJ)": 0.8, "rev-vdW-DF2": 0.75, "RPBE": -0.52, "ωB97M-V": 0.86}, "agreement": "The slab's 4 methods with dispersion agree on the sign, and span 0.22 eV, or 23% of r²SCAN+rVV10's value. RPBE, without dispersion, has the opposite sign to r²SCAN+rVV10."}], "rate_constants": {"about": "log₁₀ of rates in s⁻¹ over one saddle at one site, by harmonic transition-state theory. Each takes its method's energies, and r²SCAN+rVV10's quantum vibrations of the atoms that the zero-point terms cover, with those under 50 cm⁻¹ raised to that. The spread is that of the methods with dispersion. It isn't the whole error, since tunnelling, other paths, anharmonic motion and the other atoms' entropy are left out. None is given where a barrier is too low for the theory, or from a molecule that the method binds by under 3kT. They haven't been checked against measurements, and aren't rates of growth or etching.", "tables": [{"of": "From the gas over the saddle. It's for a free site and an ideal gas at 1 Torr, and holds while adsorbed molecules mostly desorb again. None is given where they would mostly fill the site. The products lie above this saddle, so the whole step can be far slower.", "rates": [{"celsius": 200, "log10_per_second": {"r²SCAN+rVV10": 4.6, "HSE06-D3(BJ)": 3.4, "rev-vdW-DF2": null, "RPBE": 2.7, "ωB97M-V": 1.7}}, {"celsius": 300, "log10_per_second": {"r²SCAN+rVV10": 3.9, "HSE06-D3(BJ)": 3.0, "rev-vdW-DF2": 4.6, "RPBE": 2.4, "ωB97M-V": 1.5}, "spread_in_decades": 3.1}, {"celsius": 400, "log10_per_second": {"r²SCAN+rVV10": 3.5, "HSE06-D3(BJ)": 2.7, "rev-vdW-DF2": 4.0, "RPBE": 2.2, "ωB97M-V": 1.5}, "spread_in_decades": 2.5}]}, {"of": "From the adsorbed complex over the saddle. The molecule can desorb instead, so this doesn't rank gases by how readily they react. The products lie above this saddle, so the whole step can be far slower.", "rates": [{"celsius": 100, "log10_per_second": {"r²SCAN+rVV10": 3.1, "HSE06-D3(BJ)": 3.9, "rev-vdW-DF2": 6.7, "RPBE": null, "ωB97M-V": 0.8}, "spread_in_decades": 5.9}, {"celsius": 200, "log10_per_second": {"r²SCAN+rVV10": 5.0, "HSE06-D3(BJ)": 5.6, "rev-vdW-DF2": 7.9, "RPBE": null, "ωB97M-V": 3.2}, "spread_in_decades": 4.7}, {"celsius": 300, "log10_per_second": {"r²SCAN+rVV10": 6.3, "HSE06-D3(BJ)": 6.8, "rev-vdW-DF2": 8.6, "RPBE": null, "ωB97M-V": 4.7}, "spread_in_decades": 3.9}, {"celsius": 400, "log10_per_second": {"r²SCAN+rVV10": 7.1, "HSE06-D3(BJ)": 7.5, "rev-vdW-DF2": 9.1, "RPBE": null, "ωB97M-V": 5.8}, "spread_in_decades": 3.3}]}, {"of": "Backwards from the path's end over the saddle. The molecule can desorb instead, so this doesn't rank gases by how readily they react.", "rates": [{"celsius": 100, "log10_per_second": {"r²SCAN+rVV10": 10.2, "HSE06-D3(BJ)": 10.4, "rev-vdW-DF2": 10.8, "RPBE": null, "ωB97M-V": 9.6}, "spread_in_decades": 1.2}, {"celsius": 200, "log10_per_second": {"r²SCAN+rVV10": 10.8, "HSE06-D3(BJ)": 10.9, "rev-vdW-DF2": 11.2, "RPBE": null, "ωB97M-V": 10.3}, "spread_in_decades": 0.9}, {"celsius": 300, "log10_per_second": {"r²SCAN+rVV10": 11.2, "HSE06-D3(BJ)": 11.3, "rev-vdW-DF2": 11.5, "RPBE": null, "ωB97M-V": 10.8}, "spread_in_decades": 0.7}, {"celsius": 400, "log10_per_second": {"r²SCAN+rVV10": 11.4, "HSE06-D3(BJ)": 11.5, "rev-vdW-DF2": 11.7, "RPBE": null, "ωB97M-V": 11.1}, "spread_in_decades": 0.6}]}]}, "notes": ["The search met a form of the surface 0.12 eV below the one that it began from, and energies count from the lower. A state that doesn't share that form may be too high by about as much.", "The first path began above the adsorbed complex, and had its top at -0.12 eV from the reactants apart in r²SCAN+rVV10. So the potential also drove the step's bonds from that complex, and DFT tried the lowest of those paths. This record gives the second path. The first's last energy is +0.28 eV."], "states": {"about": "All of these are r²SCAN+rVV10's, unless a key names another method. An atom's number is its place in the cell, and a bonded neighbour is any atom within about 1.3 times the sum of the covalent radii, which at a saddle can be a mere contact. Energies count from the surface before the step, with any arriving gas far away. An imaginary wavenumber is from DFT's curvature along a direction that the optimiser's model gave, so its size is a lower limit. Stiff vibrations are the harmonic ones above 1300 cm⁻¹, of the atoms around the reacting bonds alone. A slab's gap and edges are those of the whole thin slab at its k-points, surface states and underside included, so they aren't the material's own. Where a molecule has no bound empty level, its LUMO is a state of its box. The dipole is the whole cell's, and is positive where its positive end is on top.", "in_order": [{"state": "the surface before the step", "is": "a minimum", "lengths_Å": {"H166–N189": 3.28, "O152–H166": 0.96, "Sn168–N189": 2.09}, "stiff_vibrations_per_cm": [3805], "bonded_neighbours_Å": {"O152": "H166 0.96, Ga125 1.92, Sn168 2.25", "H166": "O152 0.96", "Sn168": "N189 2.09, N180 2.20, O135 2.18, O152 2.25, O154 2.29, C170 2.20", "N189": "C188 1.45, C190 1.46, Sn168 2.09"}, "bader_charges_e": {"O152": -1.26, "H166": 0.58, "Sn168": 2.15, "N189": -1.21}, "gap_eV": {"r²SCAN+rVV10": 1.9, "HSE06-D3(BJ)": 2.9}, "band_edges_from_the_vacuum_eV": {"r²SCAN+rVV10": {"highest_filled": -4.91, "lowest_empty": -3.01}, "HSE06-D3(BJ)": {"highest_filled": -5.54, "lowest_empty": -2.64}}, "dipole_e_Å": 0.28}, {"state": "the arriving gas", "is": "a molecule of H₂O", "lengths_Å": {"O197–H198": 0.96}, "stiff_vibrations_per_cm": [1642, 3811, 3913], "bonded_neighbours_Å": {"O197": "H198 0.96, H199 0.96", "H198": "O197 0.96"}, "bader_charges_e": {"O197": -1.13, "H198": 0.57}, "homo_lumo_gap_eV": {"r²SCAN+rVV10": 7.22, "HSE06-D3(BJ)": 7.97}}, {"state": "the adsorbed complex", "is": "a minimum off the path, the lowest that was found with the gas whole, which may lie at another site", "energy_eV": -1.1, "lengths_Å": {"O197–H198": 0.98, "O197–Ga125": 2.11, "H198–Ga125": 2.51}, "stiff_vibrations_per_cm": [1653, 3552, 3595, 3780], "bonded_neighbours_Å": {"Ga125": "O132 1.90, O137 1.92, O105 1.93, O152 1.96, O113 2.07, O197 2.11", "O197": "H198 0.98, H199 0.98, Ga125 2.11", "H198": "O197 0.98"}, "bader_charges_e": {"Ga125": 2.05, "O197": -1.23, "H198": 0.63, "sum over the atoms from the gas": 0.04}, "gap_eV": {"r²SCAN+rVV10": 1.94, "HSE06-D3(BJ)": 2.93}, "dipole_e_Å": 0.31, "other_bonds_since_the_reactants": "Ga125–O197 formed"}, {"state": "the path's start", "is": "a minimum", "energy_eV": -0.37, "lengths_Å": {"Sn168–O197": 2.26, "H198–O152": 1.56, "H166–N189": 1.78, "O197–H198": 1.02, "O152–H166": 0.99, "Sn168–N189": 2.07}, "other_bonds_since_the_reactants": "O135–Sn168 and O152–Sn168 parted"}, {"state": "the saddle", "is": "a saddle", "energy_eV": -0.3, "lengths_Å": {"Sn168–O197": 2.13, "H198–O152": 1.16, "H166–N189": 1.64, "O197–H198": 1.27, "O152–H166": 1.03, "Sn168–N189": 2.12}, "angles_deg": {"H198–O197–Sn168": 108, "N189–Sn168–O197": 83, "O197–H198–O152": 162, "H166–O152–H198": 91, "O152–H166–N189": 157, "Sn168–N189–H166": 100}, "imaginary_wavenumber_per_cm": 316, "stiff_vibrations_per_cm": [1321, 1792, 2668, 3374], "bonded_neighbours_Å": {"O152": "H166 1.03, H198 1.16, Ga125 1.88", "H166": "O152 1.03", "Sn168": "O154 2.10, O197 2.13, N189 2.12, N180 2.22, C170 2.19", "N189": "C188 1.46, C190 1.47, Sn168 2.12", "O197": "H199 0.98, Sn168 2.13", "H198": "O152 1.16"}, "bader_charges_e": {"O152": -1.27, "H166": 0.6, "Sn168": 2.07, "N189": -1.2, "O197": -1.29, "H198": 0.64}, "gap_eV": {"r²SCAN+rVV10": 2.79, "HSE06-D3(BJ)": 3.8}, "dipole_e_Å": 0.5, "other_bonds_since_the_reactants": "O135–Sn168 and O152–Sn168 parted"}, {"state": "the path's end", "is": "a minimum", "energy_eV": -0.63, "lengths_Å": {"Sn168–O197": 2.06, "H198–O152": 0.98, "H166–N189": 1.06, "O197–H198": 1.82, "O152–H166": 1.65, "Sn168–N189": 2.26}, "stiff_vibrations_per_cm": [1403, 1582, 2743, 3385, 3537], "bonded_neighbours_Å": {"O152": "H198 0.98, Ga125 1.85", "H166": "N189 1.06", "Sn168": "O154 2.03, O197 2.06, C170 2.19, N180 2.21, N189 2.26", "N189": "H166 1.06, C188 1.47, C190 1.48, Sn168 2.26", "O197": "H199 0.98, Sn168 2.06", "H198": "O152 0.98"}, "bader_charges_e": {"O152": -1.26, "H166": 0.5, "Sn168": 2.09, "N189": -1.16, "O197": -1.3, "H198": 0.6}, "gap_eV": {"r²SCAN+rVV10": 3.06, "HSE06-D3(BJ)": 4.02}, "dipole_e_Å": 0.77, "other_bonds_since_the_reactants": "O135–Sn168 and O152–Sn168 parted"}, {"state": "the surface after the step", "is": "a minimum", "lengths_Å": {"Sn168–O197": 1.98, "H198–O152": 0.97, "O197–H198": 2.03}, "stiff_vibrations_per_cm": [3717, 3835], "bonded_neighbours_Å": {"O152": "H198 0.97, Ga125 1.84", "Sn168": "O197 1.98, O154 2.03, N180 2.04, C170 2.17", "O197": "H199 0.96, Sn168 1.98", "H198": "O152 0.97"}, "bader_charges_e": {"O152": -1.28, "Sn168": 2.0, "O197": -1.22, "H198": 0.6}, "gap_eV": {"r²SCAN+rVV10": 3.01, "HSE06-D3(BJ)": 4.01}, "band_edges_from_the_vacuum_eV": {"r²SCAN+rVV10": {"highest_filled": -5.52, "lowest_empty": -2.51}, "HSE06-D3(BJ)": {"highest_filled": -6.15, "lowest_empty": -2.13}}, "dipole_e_Å": 0.68, "other_bonds_since_the_reactants": "Ga127–N180, O135–Sn168 and O152–Sn168 parted"}, {"state": "the leaving gas", "is": "a molecule of C₂H₇N", "lengths_Å": {"H166–N189": 1.01}, "stiff_vibrations_per_cm": [1476, 3514], "bonded_neighbours_Å": {"H166": "N189 1.01", "N189": "H166 1.01, C190 1.45, C188 1.45"}, "bader_charges_e": {"H166": 0.34, "N189": -1.03}, "homo_lumo_gap_eV": {"r²SCAN+rVV10": 5.15, "HSE06-D3(BJ)": 5.6}}]}, "structures": {"about": "Positions in Å of the reacting groups and the atoms that hold them, with the vacuum along +z. The slab is periodic in its plane, so two bonded atoms may be printed a cell apart. The minima and saddles are r²SCAN+rVV10's.", "the path's start": "Ga125 2.98 3.98 15.55; O152 2.95 4.03 17.39; O154 4.01 7.80 16.86; H166 3.82 4.24 17.82; Sn168 4.56 7.00 18.70; C170 3.89 8.29 20.32; N180 6.41 7.84 17.87; C188 6.18 4.30 18.56; N189 4.96 4.98 18.96; C190 4.43 4.43 20.20; H191 5.98 3.22 18.53; H192 7.02 4.45 19.25; H193 6.47 4.61 17.55; H194 3.47 4.88 20.45; H195 4.26 3.35 20.08; H196 5.11 4.56 21.06; O197 2.43 6.25 18.54; H198 2.45 5.35 18.06; H199 1.73 6.81 18.10", "the saddle": "Ga125 2.99 3.98 15.52; O152 3.04 4.04 17.40; O154 3.99 7.81 16.85; H166 3.95 4.19 17.85; Sn168 4.53 6.90 18.67; C170 3.94 8.15 20.37; N180 6.38 7.82 17.85; C188 6.31 4.26 18.52; N189 5.03 4.86 18.88; C190 4.56 4.32 20.16; H191 6.20 3.17 18.53; H192 7.12 4.51 19.22; H193 6.58 4.57 17.52; H194 3.56 4.70 20.38; H195 4.49 3.23 20.10; H196 5.23 4.57 21.00; O197 2.55 6.12 18.49; H198 2.63 5.02 17.86; H199 1.85 6.71 18.12", "the path's end": "Ga125 2.90 3.95 15.54; O152 2.51 3.85 17.35; O154 4.04 8.11 16.84; H166 3.77 4.50 18.19; Sn168 4.26 7.09 18.58; C170 3.76 8.29 20.33; N180 6.28 7.70 17.92; C188 5.73 4.09 18.47; N189 4.53 4.86 18.84; C190 4.05 4.47 20.19; H191 5.49 3.03 18.50; H192 6.54 4.29 19.18; H193 6.03 4.37 17.46; H194 3.08 4.93 20.37; H195 3.95 3.39 20.23; H196 4.77 4.80 20.94; O197 2.36 6.39 18.21; H198 2.09 4.68 17.65; H199 1.61 7.03 18.09"}, "notes_on_the_results": {"doubts": ["The prepared surface is metastable. ", "The path's start lies 0.73 eV above the adsorbed complex. No path up to it was converged, so a higher saddle may lie there. Or a much easier way may start from that complex.", "By the surface after the step, Ga127–N180 parted too. The equation doesn't show that, and the energies include it.", "One of the potential's lowest adsorbed complexes reacted as DFT relaxed it, by this step or another, so there may be a way with no barrier, or a deeper well before the saddle.", "In the adsorbed complex, from which the barrier counts, the gas is bonded to Ga125 and not to the reacting site. It binds there by 1.10 eV in r²SCAN+rVV10, so much of that value may be its release, and not the reaction's own barrier.", "This path's product lies 1.6 eV above the lowest that was found in r²SCAN+rVV10, so the rise to it is this path's alone, and the step's may be far lower."]}, "run_times": ["search for the lowest product with the learned potential PET-MAD and D3(BJ), 2 runs (199 to 206 atoms): 1,103 to 1,165 s each on 16 vCPUs (AMD EPYC, Intel Xeon).", "first guesses at the step's saddles with the learned potential PET-MAD and D3(BJ), 2 runs (199 to 206 atoms): 800 to 862 s each on 16 vCPUs (Intel Xeon).", "relaxations with a learned potential, and not DFT, 3 runs (189 to 199 atoms): 38 to 66 s each on one shared H100.", "checks of the proposed structures with the learned potential PET-MAD and D3(BJ), 3 runs (199 to 206 atoms): 94 to 2,076 s each on 8 vCPUs (AMD EPYC, Intel Xeon).", "r²SCAN+rVV10 relaxation in our DFT code, with the learned potential PET-MAD choosing the steps, 19 runs (168 to 199 atoms): 45 to 360 s each on 16 vCPUs (AMD EPYC, Intel Xeon).", "r²SCAN+rVV10 single point in our DFT code, with a search for lower electronic states, 25 runs (168 to 199 atoms): 78 to 255 s each on 16 vCPUs (AMD EPYC, AMD EPYC 9755, Intel Xeon, Intel Xeon 6975P-C, Intel Xeon Platinum 8488C).", "r²SCAN+rVV10 relaxation of a molecule in our DFT code, with the learned potential PET-MAD choosing the steps (38 atoms): 47 s on 16 vCPUs (AMD EPYC).", "r²SCAN+rVV10 single point of a molecule in our DFT code, with a search for lower electronic states (38 atoms): 33 s on 16 vCPUs (AMD EPYC).", "relaxations with the learned potential PET-MAD and D3(BJ), 2 runs (189 to 196 atoms): 245 to 580 s each on 16 vCPUs (AMD EPYC).", "search for the step's paths with the learned potential PET-MAD and D3(BJ) (199 atoms): 11,844 s on 16 vCPUs (AMD EPYC).", "searches for saddles and their ends with a learned potential, and not DFT, 3 runs (199 atoms): 37 to 1,248 s each on one shared H100.", "turning groups about their bonds, with no energies: 4 s on 4 vCPUs (AMD EPYC).", "r²SCAN+rVV10 relaxation of a molecule in our DFT code, with the learned potential PET-MAD choosing the steps, 4 runs (3 to 10 atoms): 12 to 25 s each on 8 vCPUs (AMD EPYC).", "r²SCAN+rVV10 single point of a molecule in our DFT code, with a search for lower electronic states, 4 runs (3 to 10 atoms): 15 to 30 s each on 8 vCPUs (AMD EPYC, AMD EPYC 9755).", "r²SCAN+rVV10 search for saddles and their ends in our DFT code, with the learned potential PET-MAD choosing the steps, 2 runs (199 atoms): 397 to 2,606 s each on 16 vCPUs (AMD EPYC, Intel Xeon).", "rev-vdW-DF2 single point in our DFT code, with a search for lower electronic states, 2 runs (189 to 196 atoms): 103 to 143 s each on 16 vCPUs (AMD EPYC 9755).", "RPBE single point in our DFT code, with a search for lower electronic states, 2 runs (189 to 196 atoms): 68 to 85 s each on 16 vCPUs (Intel Xeon).", "HSE06-D3(BJ) single point in our DFT code, with a search for lower electronic states, 2 runs (189 to 196 atoms): 19 to 23 s each on one H100.", "ωB97M-V single point in our DFT code, with a search for lower electronic states, 2 runs (189 to 196 atoms): 38 to 42 s each on one H100.", "rev-vdW-DF2 single point of a molecule in our DFT code, with a search for lower electronic states, 3 runs (3 to 10 atoms): 11 to 17 s each on 8 vCPUs (AMD EPYC, AMD EPYC 9755).", "RPBE single point of a molecule in our DFT code, with a search for lower electronic states, 3 runs (3 to 10 atoms): 6 to 11 s each on 8 vCPUs (AMD EPYC, AMD EPYC 9755).", "HSE06-D3(BJ) single point of a molecule in our DFT code, with a search for lower electronic states, 3 runs (3 to 10 atoms): 12 to 23 s each on 8 vCPUs (AMD EPYC, AMD EPYC 9755).", "ωB97M-V single point of a molecule in our DFT code, with a search for lower electronic states, 3 runs (3 to 10 atoms): 34 to 68 s each on 8 vCPUs (AMD EPYC, AMD EPYC 9755).", "rev-vdW-DF2 single points on 4 structures in our DFT code, with a search for lower electronic states, 2 runs (199 atoms): 365 to 400 s each on 16 vCPUs (AMD EPYC, Intel Xeon).", "RPBE single points on 4 structures in our DFT code, with a search for lower electronic states, 2 runs (199 atoms): 215 to 374 s each on 16 vCPUs (AMD EPYC, Intel Xeon).", "HSE06-D3(BJ) single points on 4 structures in our DFT code, with a search for lower electronic states, 2 runs (199 atoms): 88 to 300 s each on one H100.", "ωB97M-V single points on 4 structures in our DFT code, with a search for lower electronic states, 2 runs (199 atoms): 168 to 169 s each on one H100.", "r²SCAN+rVV10 force constants by finite differences in our DFT code, 8 runs (189 to 199 atoms): 629 to 2,529 s each on 16 vCPUs (AMD EPYC, AMD EPYC 9755, Intel Xeon).", "r²SCAN+rVV10 force constants by finite differences in our DFT code, 3 runs (3 to 10 atoms): 35 to 91 s each on 8 vCPUs (AMD EPYC, AMD EPYC 9755).", "search for paths from the adsorbed complex with the learned potential PET-MAD and D3(BJ) (199 atoms): 3,985 s on 8 vCPUs (AMD EPYC).", "r²SCAN+rVV10 search for a saddle in our DFT code, with the learned potential PET-MAD choosing the steps (199 atoms): 162 s on 16 vCPUs (AMD EPYC)."]}